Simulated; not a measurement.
{"formula": "Li4Sn3S8", "space_group": "R-3m", "property": "spin–orbit splittings at the band edges", "method": {"name": "r²SCAN with spin–orbit coupling", "program": "dft", "known_error": "In our tests on 11 semiconductors with no atom heavier than tellurium, r²SCAN's split-off energies were typically 5% under the measured ones (in Carrier and Wei, arXiv:cond-mat/0403409), while its gaps are usually too narrow, and its spin splittings have had only one test against measurement (Sakano et al., arXiv:1205.3005)."}, "notes": ["The bands, and so the gap, were made self-consistent with spin–orbit coupling, with no atom moved.", "The crystal has an inversion, which with time reversal keeps every level twofold, so no band's spins are split.", "Coordinates of k are in the reciprocal axes of the conventional cell.", "The remaining notes are on the crystal's structure and ground state.", "The gap in r²SCAN is typically 20 to 30% too narrow, by our tests."], "values": {"r²SCAN_gap_without_the_coupling_eV": 1.29, "r²SCAN_gap_with_the_coupling_eV": 1.29, "valence_top_at": "near k = (0, 0.33, 0.67)", "conduction_bottom_at": "Γ", "valence_spin_splitting_meV": 0, "valence_spin_splitting_coefficient_α_eV_Å": 0, "conduction_spin_splitting_meV": 0, "conduction_spin_splitting_coefficient_α_eV_Å": 0}, "structure": {"cell": {"a": 7.394, "c": 19.313}, "sites": [["Li", "3a", 0, 0, 0], ["Li", "3b", 0, 0, 0.5], ["Li", "6c", 0, 0, 0.3666], ["Sn", "9d", 0.5, 0, 0.5], ["S", "6c", 0, 0, 0.2422], ["S", "18h", 0.1605, 0.8395, 0.0911]], "relaxed_in": "r²SCAN", "starting_structure": "a calculated one from the Alexandria database"}, "ground_state": {"method": "r²SCAN", "program": "dft", "energy_above_hull_meV_per_atom": 13, "magnetic_order": "none"}, "notes_on_the_results": {"notes": ["Without the coupling, neither edge is a threefold level that lies clear of the other bands, so no split-off energy is given."]}, "run_times": {"this_property": ["r²SCAN+SOC single point with band energies (15 atoms, 3×3×3 k-mesh, with a search for the band edges over many further k-points): 6 s on 16 vCPUs (AMD EPYC)."]}}